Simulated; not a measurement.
{"formula": "Sr2Ca7", "space_group": "P-31m", "property": "Bader charges", "method": {"name": "r²SCAN, with Bader's analysis of the density", "program": "our DFT code", "known_error": "In our tests on over 100 crystals, our DFT code's and VASP's mean charges of an element differed by 0.01 e in the median, and by about 0.3 e at most, in perchlorates, where our DFT code's match a calculation with all the electrons."}, "notes": ["Sites are numbered by element in the order of the structure's list, and are given only where an element's atoms differ by 0.05 e or more.", "A Bader charge is not an oxidation state: in a salt it's usually smaller, and in an alloy it also counts how the atoms share the space.", "Our own script averages the atoms' charges, and gives any maximum of the density on a bond between two like atoms of a non-metal or metalloid to those atoms.", "Electrons between the atoms, as in an electride, count as an atom's unless the density has a maximum there."], "values": {"mean_charges_e": {"Sr": 0.72, "Ca": -0.21}, "charges_of_unlike_sites_e": {"Ca1": -1.14, "Ca2": -0.05}, "mean_basin_volumes_Å3": {"Sr": 35.2, "Ca": 49.0}}, "structure": {"cell": {"a": 6.972, "c": 9.825}, "sites": [["Sr", "2c", "1/3", "2/3", 0], ["Ca", "1a", 0, 0, 0], ["Ca", "6k", 0.3293, 0, 0.3383]], "relaxed_in": "r²SCAN", "starting_structure": "a calculated one from the Alexandria database"}, "ground_state": {"method": "r²SCAN", "program": "our DFT code", "energy_above_hull_meV_per_atom": 23, "magnetic_order": "none"}, "run_times": {"this_property": ["Our DFT code, r²SCAN single point with Bader charges (9 atoms, 245 k-points): 19 s on 4 vCPUs (AMD EPYC)."]}}